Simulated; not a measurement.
{"formula": "Ca2Mn2Si2C", "space_group": "I4/mmm", "property": "magnetic ground state among collinear orders", "method": {"name": "r²SCAN+rVV10", "program": "dft", "known_error": "On metals of V to Ni other than oxides and halides in our tests, it told rightly whether a magnet has a net moment or is an antiferromagnet in 82 of 96, made strong magnets' net moments 14% too large on average, and gave moments to 13 of 22 that have no magnetic order. Its competing phases and elements may have used any of our builds. Put on one zero, their energies agreed within 0.13 meV per atom in nine of ten, but about one magnetic run in fifty ended in another state."}, "notes": ["The moments are spins alone, and a site's is that within a sphere whose radius is about 0.4 of its atom's shortest bond.", "Plain r²SCAN's moments in the antiferromagnetic metals that we tested were about right where the measured ones are large, but 1 to 2 μB too high where those are about 2 μB or less. Plain r²SCAN also gives moments, small or large, to many metals that have no magnetic order."], "caution": "Some of these results are doubtful; see the notes after them.", "structure": {"cell": {"a": 4.037, "c": 14.911}, "sites": [["Ca", "4e", 0, 0, 0.1691], ["Mn", "4c", 0, 0.5, 0], ["Si", "4e", 0, 0, 0.3896], ["C", "2a", 0, 0, 0]], "relaxed_in": "r²SCAN+rVV10", "starting_structure": "a calculated one from the Alexandria database"}, "values": {"magnetic_order": "antiferromagnetic", "kind_of_order_is_decided_in_this_method": false, "net_moment_μB_per_formula_unit": 0.0, "site_moments_μB": {"Mn": [2.85, -2.85], "Si": [0.12, -0.12], "C": [0.33, -0.33]}, "list_of_orders": [{"order": "the ground state's order (spins opposed in none of the Mn–Mn pairs at 2.85 Å and all at 7.46 Å)", "energy_meV_per_magnetic_atom": -3.1}, {"order": "parallel spins", "energy_meV_per_magnetic_atom": 0}, {"order": "spins opposed in half of the Mn–Mn pairs at 2.85 Å and half at 7.46 Å", "energy_meV_per_magnetic_atom": 60}, {"order": "spins opposed in half of the Mn–Mn pairs at 2.85 Å and all at 7.46 Å", "energy_meV_per_magnetic_atom": 61}, {"order": "spins opposed in all of the Mn–Mn pairs at 2.85 Å and all at 7.46 Å", "energy_meV_per_magnetic_atom": 173}]}, "ground_state": {"method": "r²SCAN+rVV10", "program": "dft", "energy_above_hull_meV_per_atom": 121}, "notes_on_the_results": {"notes": ["By their coarse meshes of k-points, the list's energies can be several meV off.", "The crystal's strongest bonds, judged by their lengths, formed layers before its relaxation, and now form a three-dimensional network.", "The magnetic order is undecided, since the lowest states are too close to rank with confidence. One of them has a net moment of 6.0 μB per formula unit, and the values are for another. Spins are parallel out to 6.38 Å, and opposed in all of the Mn–Mn pairs at 7.46 Å and in all at 7.98 Å. The spins form alternating (001) layers, 7.5 Å apart.", "This is the lowest state found from 21 collinear starts. The list's distances and energies, per Mn, are from rougher runs with fewer k-points, on one structure close to the final one. With the two compared states relaxed and with the full k-points, this state lies 0.9 meV per Mn below parallel spins. The list leaves out further states, from +185 up."]}}